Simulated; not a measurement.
{"formula": "MgSiPAs", "space_group": "I-42d", "property": "random alloy", "of": {"alloy": "MgSi(P1-xAsx)2", "x": 0.5}, "method": {"name": "r²SCAN on a special quasirandom cell of 120 atoms, at 0 K and without the entropy of mixing; the gap is HSE06's without spin–orbit coupling, self-consistent on one k-point, plus what a dense mesh adds in the end members, and with degenerate band edges averaged", "program": "The DFT code, and icet 4.0 for the arrangement", "known_error": "In our tests on 14 alloys of tetrahedral semiconductors, the gap (with spin–orbit coupling, where that was calculated) was on average 0.2 eV narrower than the measured one (mostly at low temperature); outside the nitrides the bowing was on average 0.1 eV off, and usually too small; and six alloys' interaction parameters lay on average 0.03 eV from those fitted to phase diagrams, usually above."}, "notes": ["The distances are means over each shared site's 4 nearest atoms.", "The formation energy is relative to hcp Mg, diamond Si, black As (not its usual form) and black P (measured enthalpies usually start from red P or else from white P, which lies higher)."], "values": {"band_gap_eV": 1.85, "band_gap_with_spin_orbit_eV": 1.83, "gap_type": "direct", "valence_top_at": "Γ", "conduction_bottom_at": "Γ", "bowing_at_this_x_eV": 0.21, "end_members_gaps_in_this_structure_eV": {"MgSiP2": 2.0, "MgSiAs2": 1.81}, "mixing_energy_meV_per_atom": 4.2, "interaction_parameter_eV_per_shared_site": 0.033, "formation_energy_eV_per_atom": -0.47, "density_g_per_cm3": 2.98, "volume_Å3_per_atom": 22.07, "volume_above_vegards_law_percent": -0.1, "mean_nearest_neighbour_distances_Å": {"Mg–P": 2.55, "Mg–As": 2.61, "Si–P": 2.26, "Si–As": 2.35}}, "structure": {"cell": {"a": 5.818, "c": 10.431}, "sites": [["Mg", "4a", 0, 0, 0], ["Si", "4b", 0, 0, 0.5], [{"P": 0.5, "As": 0.5}, "8d", 0.2896, 0.25, 0.125]], "relaxed_in": "r²SCAN", "starting_structure": "one between the relaxed MgSiP2 and MgSiAs2, both begun in the structure of MgSiP2, which is a calculated one from the Open Quantum Materials Database"}, "ground_state": {"method": "r²SCAN", "program": "dft", "energy_above_hull_meV_per_atom": 4}, "notes_on_the_results": {"notes": ["The gap with spin–orbit coupling is HSE06's, less the 0.02 eV that the coupling takes from r²SCAN's gap in this cell.", "The structure is the supercell's average, in MgSiP2's symmetry, and the atoms lie up to 0.14 Å from its sites. A learned potential took the relaxation's first steps, and DFT finished it."]}, "run_times": {"this_property": ["r²SCAN single point, 2 runs (8 atoms): 9 s (245 k-points) and 12 s (75 k-points, spin-polarised) on 4 vCPUs (Intel Xeon).", "r²SCAN relaxation (8 atoms, 75 k-points, 5 steps): 9 s on 4 vCPUs (Intel Xeon 6975P-C).", "r²SCAN single point with band energies, 2 runs (8 atoms, 75 k-points): 7 s (bands at 3 k-points) and 12 s (bands at 59 k-points) on 4 vCPUs (Intel Xeon).", "The learned potential PET-MAD, first guess at the structure, which DFT may not use (8 atoms): 15 s on 4 vCPUs (AMD EPYC).", "r²SCAN single point, 4 runs (8 atoms): from 11 s (75 k-points, spin-polarised) to 23 s (120 k-points) on 4 vCPUs (Intel Xeon), summing to 58 s.", "r²SCAN relaxation (8 atoms, 75 k-points, 5 steps): 10 s on 4 vCPUs (Intel Xeon).", "r²SCAN relaxation (120 atoms, 2×2×2 k-mesh, 4 steps): 2.3 min on 16 vCPUs (Intel Xeon).", "r²SCAN single point with band energies, 4 runs (8 atoms): from 7 s (75 k-points, bands at 11 k-points) to 10 s (75 k-points, bands at 38 k-points) on 4 vCPUs (Intel Xeon), summing to 31 s.", "r²SCAN single point with band energies (120 atoms, 1 k-point, bands at 5 k-points): 35 s on 16 vCPUs (AMD EPYC).", "The learned potential PET-MAD, relaxations of the shaken end members, with the choice of their supercell (120 atoms): 49 s on 4 vCPUs (Intel Xeon).", "HSE06 single point with band energies, 4 runs (8 atoms, bands at 6 k-points): from 11 s (75 k-points) to 34 s (15 k-points) on 16 vCPUs, summing to 83 s.", "icet and the learned potential PET-MAD, search for a special quasirandom structure, and its relaxation to start DFT from (120 atoms): 57 s on 4 vCPUs (Intel Xeon).", "r²SCAN+SOC single point with band energies, 2 runs (8 atoms, 15 k-points, bands at 6 k-points): 11 to 17 s each on 4 vCPUs (Intel Xeon).", "r²SCAN+SOC single point with band energies (120 atoms, 1 k-point, bands at 1 k-point): 62 s on 16 vCPUs (AMD EPYC).", "HSE06 single point with unfolded bands (120 atoms, 1 k-point, bands at 2 k-points): 14 min on 32 vCPUs (Intel Xeon).", "Together these used 9.4 vCPU-hours.", "Its runs, timed or not, include those on its pure end members."]}}